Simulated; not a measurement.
{"property": "capture of carriers at a defect's level", "host": "bixbyite In₂O₃", "formula": "In2O3", "space_group": "Ia-3", "defect": "Re on a site of In", "symbol": "Re_In", "level": "(+4/+3)", "lies_on": "site 2 of In's 2 kinds (6 O at a mean 2.19 Å in the crystal)", "series": ["Capture at the levels of Re_In in bixbyite In₂O₃", "Capture at the (+4/+3) level of Re_In in bixbyite In₂O₃, alone and with a neighbouring defect", "Capture at the (+4/+3) level of defects on a site of In in bixbyite In₂O₃", "Capture at the (+4/+3) level of Re on a cation's site, in several hosts"], "method": "Every value is calculated by DFT, and not measured, in our plane-wave PAW DFT code. Each is under its method's name: the screened hybrid HSE06; DD-r²SCAN, which is r²SCAN with a share of 1/ε∞ = 0.232 of unscreened exact exchange; the middle-range hybrid HISS; or plain r²SCAN, whose gap is too narrow. The cell has 160 sites, on r²SCAN's lattice, with one mean-value k-point and smooth cutoffs centred on 510 eV (HSE06 and HISS) and 540 eV (DD-r²SCAN and r²SCAN). Each charge's start came from a search of many sites, shapes and spins in r²SCAN and HSE06. HSE06 relaxed those starts. To find two states that a downhill path joins, one charge's structure is then given the other charge and relaxed. Each method relaxed both states at those spins, and followed each along the line through the minima, with closed shells kept unpolarised. Lower electronic states were searched for at both minima's structures, and not at the other points. The points take a looser SCF tolerance than the default, which moved a test's energy by under 0.2 meV. Where the carrier leaves its orbital on the defect, the difference of the two curves is extended as a straight line. Levels have Kumagai and Oba's correction (Phys. Rev. B 89, 195205), and count from that method's own band edges. The ions beyond the cell are added, as a second vibration that a point charge displaces, to the relaxation energies, Huang–Rhys factors, light, barriers and cross-sections. Cross-sections follow Alkauskas, Yan and Van de Walle (Phys. Rev. B 90, 075202), on each method's anharmonic curves. All take HSE06's electron–phonon coupling with the bands within 26 meV of the edge, uncorrected for the cell's charge, and a point charge's Sommerfeld factor at HSE06's harmonic mean mass. That analysis is by our own code. There is no spin–orbit coupling, dispersion term, vibrational entropy or narrowing of the gap by vibrations.", "lab_check": {"result": "This kind missed most of the marks that were set before it was compared with measurements. Only its levels passed. The figures are HSE06's, mostly for Si, Ge and GaN, and no gate oxide or silicon nitride was checked.", "levels": "Passed in HSE06 and DD-r²SCAN, and missed in the other two. 55 of 57 were found, and missed by 0.13 eV on average (10% of the gap), and by up to 0.67. DD-r²SCAN's missed by 0.13, HISS's by 0.18 and r²SCAN's by 0.28. Differences within a host missed by 0.14 eV, which is 90% of their mean size, though those over 0.2 eV had the right sign in 93% of pairs. The only three in oxides (Ga₂O₃ and ZnO) were all about 0.4 eV too shallow (34 to 71% of their depth). HSE06's gaps of GaN and AlN are 8% too narrow, and the other hybrids' 5 to 16% too wide. Oxides' gaps may be further off.", "relaxation_energies": "Missed. 20 were too large by 0.17 eV on average (53% of the measured mean), as an offset and not a factor, and the other hybrids' were larger still. In GaN about 0.07 eV of that comes from how the measured ones are defined. Changes within a host were good to 28%, and those over 0.1 eV had the right sign in 96% of pairs. Ten phonon energies were 37% too low, largely as they leave out the ions beyond the cell.", "light": "Missed. All 16 energies were too low, by 0.45 eV on average (17%; DD-r²SCAN's missed by 12% and HISS's by 11%) and by up to 1.3 in ZnO, though changes over 0.2 eV within a host all had the right sign. Ten widths in GaN were within 11% on average, but their order was unreliable.", "cross_sections": "Missed badly. 30 of 44 got a value. The 16 that release under three times their relaxation energy were off by a median factor of 10, and by up to 10⁵. The other 14 were off by a median factor of about 6,000, and by up to 10¹⁰ or more, nearly all too low, as were all 7 at attractive centres.", "barriers": "Missed. The cross-sections' own had a value for only 11, which missed by 0.02 eV on average, or as much as their size. Of the 16 classical barriers on the curves, 8 were under 0.1 eV, and the rest were 0.12 to 2.3 eV. So a high barrier or a small cross-section here doesn't show that the real capture is slow."}, "known_error": "A random sample, of 69 levels of 25 defects, was repeated in HSE06 in a cell about twice as large, at one k-point. In gaps over 2 eV the levels moved by 0.3% of the gap on average, the relaxation energies by 1.5% of their mean and the barriers by 5% of theirs. In narrower gaps those were 1.3%, 7% and 27%, the last mostly in a few cases. Cross-sections typically moved under twofold, but at worst by over 10⁵ (in Ge). By the later, fuller set of those repeats, about one in nine distances between the minima, and one in seven Huang–Rhys factors, moved by 10% or more. Searching 26 crossings in all coordinates changed their barriers by about 20% of their mean, and lowered 5 by over 0.1 eV. In a small cell, VASP's HSE06 repeated 172 sums of the two relaxation energies to 0.3% of their mean in the wider gaps, and to 0.5% in the narrower. In one more it ended in another electronic state, and was 55% higher. A barrier that rests on an extended curve is rough. Searching 47 defects again, with three times the random moves, found a state that was over 0.1 eV lower at 5 of their 154 stable charges (3%), all in oxides.", "definitions": "Q is the mass-weighted distance along the straight line from the higher charge's minimum (x = 0) to the lower's (x = 1). A charge's relaxation energy is its energy at the other's structure above its own minimum. Its phonon energy is from the cell's curvature along Q about that minimum, and its Huang–Rhys factor counts the phonons in its relaxation. A barrier on the curves is the least classical energy at which the two states meet, with the carrier at its band's edge. Tunnelling or a crossing off the line can make a real activation energy far lower, and a repulsive centre's field adds to it. Marcus's is (released − λ)²/4λ, for the mean relaxation energy λ, where the two are within twofold. A capture is inverted if it releases more than the final charge's relaxation energy. Light's energies are vertical ones, between the level and that band's edge. They're given where they lie in the gap and both charges keep the carrier on the defect, and don't show that it glows. A width is at half height, for a Gaussian. It takes one vibration along the line for all those in the cell, and so is narrower than they would give wherever soft and stiff ones both take part. A cross-section is for direct capture by many phonons alone, into one final structure, and is the coefficient over √(3kT/m), with the density-of-states mass. It leaves out capture through excited or hydrogen-like states, other vibrations, Auger capture and light, so a real one can be far larger. The carrier is taken to be in its band, though many oxides trap holes by themselves. A host's atom between the sites, with an empty site beside it, has sometimes just swung aside by about 1 Å, with its bonds whole. A small v is a vacancy.", "notes_with_values_in_HSE06_unless_they_name_another_method": ["In this host HSE06 traps a hole with no defect, about 0.12 eV from its band's edge. So a defect binds one only by as much as its level is deeper than that."], "band_gap_eV": {"HSE06": 2.6, "DD-r²SCAN": 3.52, "HISS": 3.55, "r²SCAN": 1.67}, "level_above_valence_band_eV": {"HSE06": 0.69, "DD-r²SCAN": 0.98, "HISS": 0.89, "r²SCAN": 0.16}, "distance_between_the_minima_u½Å": {"HSE06": 1.74, "DD-r²SCAN": 1.74, "HISS": 1.83, "r²SCAN": 1.54}, "longest_move_of_an_atom_Å": {"HSE06": 0.09, "DD-r²SCAN": 0.1, "HISS": 0.1, "r²SCAN": 0.09}, "part_of_each_relaxation_energy_from_ions_beyond_the_cell_eV": 0.22, "states": [{"charge": 4, "net_spin_μB": 0, "structure_in_HSE06": "One Re lies on a 6-fold site of In, with 6 O at 1.79 to 2.09 Å.", "relaxation_energy_eV": {"HSE06": 0.79, "DD-r²SCAN": 0.83, "HISS": 0.89, "r²SCAN": 0.65}, "phonon_energy_meV": {"HSE06": 40, "DD-r²SCAN": 42, "HISS": 42, "r²SCAN": 40}, "Huang_Rhys_factor": {"HSE06": 17.0, "DD-r²SCAN": 18.0, "HISS": 19.0, "r²SCAN": 14.0}}, {"charge": 3, "net_spin_μB": 1, "structure_in_HSE06": "One Re lies on a 6-fold site of In, with 6 O at 1.81 to 2.14 Å.", "relaxation_energy_eV": {"HSE06": 0.81, "DD-r²SCAN": 0.85, "HISS": 0.91, "r²SCAN": 0.69}, "phonon_energy_meV": {"HSE06": 40, "DD-r²SCAN": 41, "HISS": 41, "r²SCAN": 41}, "Huang_Rhys_factor": {"HSE06": 18.0, "DD-r²SCAN": 18.0, "HISS": 20.0, "r²SCAN": 15.0}}], "electron_capture": {"reaction": "Re_In(+4) + e⁻ → Re_In(+3)", "centre": "attractive", "energy_released_eV": {"HSE06": 1.92, "DD-r²SCAN": 2.54, "HISS": 2.66, "r²SCAN": 1.51}, "barrier_rests_on_an_extended_curve_in": "HSE06 and r²SCAN", "Marcus's_barrier_eV": {"HSE06": 0.39, "DD-r²SCAN": 0.86, "HISS": 0.85, "r²SCAN": 0.26}, "emitted_light_eV": {"HSE06": 1.11, "DD-r²SCAN": 1.69, "HISS": 1.74, "r²SCAN": 0.81}, "its_width_at_0_K_eV": {"HSE06": 0.47, "DD-r²SCAN": 0.48, "HISS": 0.5, "r²SCAN": 0.44}, "absorbed_light_that_frees_the_carrier_eV": {"DD-r²SCAN": 3.37}, "doubts_on_the_cross_section": "With the coupling at Re_In(+4) instead, HSE06 gives 3.6e-18 cm². An attractive centre often captures much faster through its hydrogen-like states.", "direct_multiphonon_cross_section_at_300_K_cm²": {"HSE06": 2.4e-19, "DD-r²SCAN": 3.3e-23, "HISS": 2.9e-23, "r²SCAN": 5.7e-18}, "its_range_among_the_hybrids_in_decades": 3.9, "in_HSE06": {"coupling_eV_per_u½Å": 0.0032, "coupling_taken_at": "Re_In(+3)", "Sommerfeld_factor_at_300_K": 29.0, "coefficient_at_300_K_cm³_per_s": 6.1e-12, "cross_section_cm²": {"150 K": 9.9e-20, "450 K": 8e-19}, "its_activation_energy_near_300_K_eV": 0.06}}, "hole_capture": {"reaction": "Re_In(+3) + h⁺ → Re_In(+4)", "centre": "repulsive", "energy_released_eV": {"HSE06": 0.69, "DD-r²SCAN": 0.98, "HISS": 0.89, "r²SCAN": 0.16}, "barrier_on_the_curves_eV": {"HSE06": 0.0, "DD-r²SCAN": 0.01, "HISS": 0.0}, "Marcus's_barrier_eV": {"HSE06": 0.0, "DD-r²SCAN": 0.01, "HISS": 0.0, "r²SCAN": 0.1}, "emitted_light_eV": {"DD-r²SCAN": 0.15}, "absorbed_light_that_frees_the_carrier_eV": {"HSE06": 1.5, "DD-r²SCAN": 1.83, "HISS": 1.8, "r²SCAN": 0.86}, "doubts_on_the_cross_section": "The coupling along the line is very weak, as it is where symmetry forbids it, so other vibrations, or a band just past the edge, may carry the capture. A point charge overstates the repulsion of so heavy or weakly screened a carrier.", "direct_multiphonon_cross_section_at_300_K_cm²": {"HSE06": "under 1e-24", "DD-r²SCAN": "under 1e-24", "HISS": "under 1e-24", "r²SCAN": "under 1e-24"}, "in_HSE06": {"coupling_eV_per_u½Å": 0.0022, "coupling_taken_at": "Re_In(+4)", "Sommerfeld_factor_at_300_K": 6.1e-14}}, "agreement_between_methods": {"the_level_lies": {"in the gap's lower half": "HSE06, DD-r²SCAN, HISS and r²SCAN"}, "the_lower_barrier_on_the_curves_is": {"the hole's": "HSE06, DD-r²SCAN, HISS and r²SCAN"}, "the_electron's_capture_is": {"inverted": "HSE06, DD-r²SCAN, HISS and r²SCAN"}, "the_hole's_capture_is": {"not inverted": "HSE06, HISS and r²SCAN", "inverted": "DD-r²SCAN"}, "range_of_λ_among_the_hybrids_as_percent_of_its_mean": 13}, "atoms_in_HSE06": {"orbital_that_takes_the_carrier": "By Löwdin's projections at x = 0.5 and one k-point, which can make like atoms differ, it has 57% on Re1 (mostly d), 10% on O4 (mostly p) and 10% on O3 (mostly p), and 1% on the half of the atoms that is furthest from the defect.", "bonds_and_near_distances_that_change_most_Å_from_+4_to_+3": ["In2–O4 2.451 → 2.326", "O3–In1 2.450 → 2.326", "In3–O3 2.469 → 2.383", "O4–In4 2.469 → 2.383", "In6–O4 2.502 → 2.422", "O3–In5 2.501 → 2.422"], "columns": "atom | place at x = 0, in Å from the defect's middle | move to x = 1, in Å | moments at x = 0 and 1, in μB | Bader charges likewise", "nearest_atoms": ["Re1 | 0.00 0.00 0.00 | 0.00 0.00 0.00 | 0.00 0.74 | 3.16 2.90", "O1 | -0.55 -1.11 -1.30 | 0.04 -0.04 -0.01 | 0.00 0.00 | -1.08 -1.12", "O2 | -0.55 1.11 1.30 | 0.04 0.04 0.01 | 0.00 0.00 | -1.08 -1.12", "O3 | 1.30 -0.83 0.92 | 0.01 -0.05 0.08 | 0.00 0.07 | -1.09 -1.18", "O4 | 1.31 0.83 -0.91 | 0.01 0.05 -0.08 | 0.00 0.07 | -1.09 -1.18", "O5 | -1.21 -1.31 1.09 | -0.04 -0.01 0.03 | 0.00 0.02 | -1.26 -1.27", "O6 | -1.21 1.31 -1.09 | -0.04 0.01 -0.03 | 0.00 0.02 | -1.26 -1.27", "In1 | 0.26 -2.25 2.62 | 0.01 0.03 -0.04 | 0.00 0.02 | 1.98 1.97", "In2 | 0.26 2.25 -2.62 | 0.01 -0.03 0.04 | 0.00 0.02 | 1.98 1.97", "In3 | 2.88 0.03 2.61 | -0.04 -0.01 -0.03 | 0.00 0.00 | 1.98 1.99", "In4 | 2.88 -0.03 -2.61 | -0.04 0.01 0.03 | 0.00 0.00 | 1.98 1.99", "In5 | 2.92 -2.64 0.29 | -0.04 0.03 0.02 | 0.00 0.00 | 1.98 1.98", "In6 | 2.92 2.64 -0.29 | -0.04 -0.03 -0.02 | 0.00 0.00 | 1.98 1.98"]}, "curves_in_HSE06": {"columns": "x | Q in u½Å | the cell's energy in eV above its own minimum, of Re_In(+4) | of Re_In(+3). Brackets mark a point that the curve leaves out, as one charge's electrons are changing their state there or before it, and a dash one that wasn't obtained.", "points": ["-1.99 | -3.46 | 2.615 | –", "-1.48 | -2.58 | 1.412 | –", "-0.99 | -1.72 | 0.610 | (2.138)", "-0.49 | -0.85 | 0.146 | 1.313", "0.00 | 0.00 | 0.000 | 0.587", "0.25 | 0.43 | 0.036 | 0.329", "0.50 | 0.87 | 0.144 | 0.146", "0.75 | 1.30 | 0.321 | 0.036", "1.00 | 1.74 | 0.564 | 0.000", "1.49 | 2.59 | 1.223 | 0.139", "2.02 | 3.51 | 2.179 | 0.600", "2.56 | 4.44 | (3.344) | 1.402", "3.12 | 5.42 | (4.653) | 2.604"]}, "host_crystal": {"primitive_cell_Å": ["5.0785 5.0785 5.0785", "5.0785 -5.0785 -5.0785", "-5.0785 5.0785 -5.0785"], "supercell_matrix": [[-1, 1, 0], [-1, -1, -2], [-1, -2, -1]], "nearest_image_Å": 14.4, "means_over_directions_in_r²SCAN": {"optical_permittivity": 4.31, "static_permittivity": 10.5, "mean_longitudinal_optical_phonon_meV": 70}, "masses_of_one_band_and_valley_in_HSE06": {"electron": {"density_of_states": 0.22, "harmonic_mean": 0.22}, "hole": {"density_of_states": 5.0, "harmonic_mean": 4.4}}}, "run_times": ["HSE06 relaxation and search for lower electronic states in our DFT code, 3 runs (160 atoms): 24 to 36 s each on one H100.", "HSE06 in our DFT code: both charges' relaxations, the points of both curves, and the searches for lower electronic states (160 atoms): 208 s on one H100.", "HSE06 relaxation of the perfect supercell, and band edges in the primitive cell, in our DFT code (160 atoms): 18 s on one H200.", "HSE06 electron–phonon couplings with the band edges in our DFT code (160 atoms): 246 s on one H100.", "DD-r²SCAN in our DFT code: both charges' relaxations, the points of both curves, and the searches for lower electronic states (160 atoms): 296 s on one H100.", "DD-r²SCAN relaxation of the perfect supercell, and band edges in the primitive cell, in our DFT code (160 atoms): 17 s on one H100.", "HISS in our DFT code: both charges' relaxations, the points of both curves, and the searches for lower electronic states (160 atoms): 278 s on one H100.", "HISS relaxation of the perfect supercell, and band edges in the primitive cell, in our DFT code (160 atoms): 38 s on one H200.", "r²SCAN in our DFT code: both charges' relaxations, the points of both curves, and the searches for lower electronic states (160 atoms): 1,058 s on 32 vCPUs (AMD EPYC 9755).", "r²SCAN relaxation of the perfect supercell, and band edges in the primitive cell, in our DFT code (160 atoms): 28 s on 32 vCPUs (AMD EPYC)."]}